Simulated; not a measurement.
{"formula": "ReIr", "space_group": "P-6m2", "property": "orbital make-up of the electronic states", "method": {"name": "r²SCAN, with Löwdin's projections of the states", "program": "our DFT code", "known_error": "In our tests on 61 crystals, our DFT code and VASP agreed within 0.05 eV on a centre and 1 point on a share nine times in ten, but another choice of orbitals often changes a share by 10 to 60% of itself, and typically moves a centre by 0.1 eV, or by 0.3 for an early metal's d and 0.7 for a metal's p."}, "notes": ["Our DFT code projects the states on free atoms' orbitals, made orthogonal by Löwdin's method, and our own script averages over energy, so counts and shares are approximate.", "A shell's centre is the mean energy of the middle 80% of its filled states, over all its element's atoms, and its marks are the means around their 10% and 90% points. Its count includes its share of the bonds, so a formally empty shell has one too.", "Energies are from the Fermi level, and states are counted down to −12 eV. A shell may have gaps between its marks, so its centre is a mean and needn't be a level. Weight in a distant band can pull a mark far out, and the centre too.", "Densities of states are of both spins, and are converged to about 5%, except beside narrow peaks and in dips. Those at the Fermi level are averaged over about 0.1 eV, so beside a steep edge they take in its tail.", "The rest of the states lies in shells that aren't named, such as most elements' outer s, or in no orbital, as between the atoms. Most metals' empty p shells aren't projected on, so their neighbours' counts and shares take in part of that weight.", "These states are calculated without spin–orbit coupling, which would split Ir 5d and Re 5d."], "structure": {"cell": {"a": 2.751, "c": 4.374}, "sites": [["Re", "1a", 0, 0, 0], ["Ir", "1d", "1/3", "2/3", 0.5]], "relaxed_in": "r²SCAN", "starting_structure": "a calculated one from the Materials Project"}, "values": {"filled_shells": {"Re 5d": {"electrons_per_atom": 5.9, "centre_eV": -3.59, "lower_mark_eV": -6.8, "upper_mark_eV": -0.9}, "Ir 5d": {"electrons_per_atom": 7.8, "centre_eV": -4.24, "lower_mark_eV": -7.0, "upper_mark_eV": -1.5}}, "states_at_the_fermi_level_per_eV_per_atom": 0.64, "mean_states_per_eV_per_atom_in_ranges_from_the_fermi_level": {"−1.5 to 0 eV": 0.66, "−0.3 to 0 eV": 0.64, "0 to 0.3 eV": 0.67, "0 to 1.5 eV": 0.78}, "shares_at_the_fermi_level_percent": {"Re 5d": 51, "Ir 5d": 41, "the rest": 8}, "states_at_the_fermi_level_per_eV_per_atom_of_its_element": {"Re 5d": 0.65, "Ir 5d": 0.52}}, "ground_state": {"method": "r²SCAN", "program": "our DFT code", "energy_above_hull_meV_per_atom": 107, "magnetic_order": "none"}, "notes_on_the_results": {"notes": ["Within 1.5 eV of the Fermi level the density of states, per eV and atom and averaged over about 0.1 eV, is highest (1.13) at +1.10 eV. Within 1.5 eV of the Fermi level it is lowest (0.62) at +0.50 eV.", "The remaining notes are on the crystal's structure and ground state.", "The crystal lies 107 meV per atom above another structure of this formula, one from OQMD in space group Pmma."]}, "run_times": {"this_property": ["Our DFT code, r²SCAN single point with density of states (2 atoms, 1,800 k-points, 10,935-point k-mesh for the density of states): 20 s on 4 vCPUs (Intel Xeon)."]}}